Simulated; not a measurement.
{"material": "Ti₃Ga on c-BN(001)", "family": "contacts to nitride semiconductors", "design": {"semiconductor": "c-BN", "face": "(001)", "contact": "Ti3Ga"}, "name": "Ti₃Ga on c-BN(001)", "semiconductor": "c-BN", "semiconductor_face": "(001)", "contact": "Ti3Ga", "contact_structure": "relaxed from COD 1523233", "contact_space_group": "P6_3/mmc", "spin": "none, so any magnetic order is left out", "terminating_element": null, "segregated_element": null, "method": "Periodic cells of alternating semiconductor and contact, each with two interfaces and its own orientation of the contact, which takes the strain. The learned potential PET-MAD chose each cell's endings and arrangement. Our DFT code then relaxed all but the semiconductor's middle in r²SCAN (PAW, 480 eV). A barrier joins r²SCAN's Fermi level to the bulk's HSE06 band edges through the electrostatic potential in that middle, with spin–orbit coupling in the valence edge. It and the interface energy are means of the cell's two interfaces. The interface energy is against the bulk semiconductor and the strained contact, whose strain energy is the learned potential's, at the chemical potentials given, which are in the middle of any range that is left free, and against the pure element for any added atoms. That with no reservoir has each cell at the potentials that favour it least, of those that the two crystals allow. A relaxation has settled once its forces are under 0.12 eV/Å and the next step promises under 0.03 eV, or once they are under 0.35 eV/Å and two steps have gained under 0.03 eV.", "check_against_measurements": {"summary": "This method failed its comparison with measurements on such contacts. Against published electron barriers of 13 contacts on GaN and AlN, it was 1.16 eV off (root mean square), though studies of n-type and p-type layers differ by more than that among themselves. Within one study, the difference between two contacts was 1.00 eV off, which is worse than the 0.42 eV of predicting none. AlGaN₂, BN, most compounds and interface energies are unchecked. That comparison came before the search was made to favour stoichiometric faces, and a rerun of most of its cases was still worse than predicting none. The calculated gaps of GaN and AlN are 3.15 and 5.61 eV, against a measured 3.43 (Liu et al., MRS Proceedings) and 6.02 (Physical Review B 82, 075208, 2010). So these values are this method's, and aren't known to be a real contact's.", "properties": {}}, "notes": ["every interface is clean and at 0 K; the search lets the outer 3 to 4 Å of each crystal mix, which for a reactive metal can take up most or all of the contact, as that may be only 11 Å thick", "the search is short and can miss the lowest arrangement, and the barriers have no image lowering or band bending", "the k-mesh is shifted to leave out the zone's centre, so states at a band's very edge aren't sampled; a negative barrier means that the Fermi level lies in the band, and its size is rough", "VASP supplied the band edges' small steps from the k-mesh to the true extrema, and the spin–orbit shift", "in choosing the cells, any more or less N than a stoichiometric face has was priced at whichever end of the semiconductor's range of chemical potentials favours it least"], "caution": "Some of these results are doubtful; see the notes after them.", "electron_barrier_eV": 2.8, "hole_barrier_eV": 2.98, "hse06_band_gap_eV": 5.78, "interface_energy_J_per_m2": 1.36, "interface_energy_with_no_reservoir_J_per_m2": 2.69, "values_are": "means over the cells", "cells_without_a_result": 0, "barrier_standard_error_eV": 0.28, "barrier_standard_error_is": "from the difference between a cell's two interfaces", "chemical_potentials_against_the_elements_eV": {"B": -1.32, "N": -1.32, "Ti": -0.24, "Ga": -0.72}, "cells": [{"contact_face": "(10-11)", "contact_strains_percent": [5.4, -3.1], "area_angstrom2": 39.2, "formula": "B67Ga6N71Ti23", "electron_barrier_eV": 2.8, "hole_barrier_eV": 2.98, "interface_energy_J_per_m2": 1.36, "rough_electron_barriers_at_the_semiconductors_upper_and_lower_faces_from_the_field_in_its_middle_eV": [2.52, 3.07], "k_mesh": [6, 4, 1], "largest_force_eV_per_angstrom": 0.244, "relaxation_settled": true, "thickest_mixed_layer_angstrom": 2.3, "contact_atoms": 29, "contact_atoms_over_3.6_angstrom_from_the_semiconductors": 10, "structure_from_the_learned_potential": {"lattice_angstrom": [[2.555, 5.11, 0.0], [-5.11, 5.11, 0.0], [-0.678, 0.393, 33.181]], "species": ["Ga", "Ti", "Ga", "Ti", "N", "Ti", "Ti", "Ti", "Ti", "B", "N", "N", "N", "B", "B", "B", "B", "B", "B", "N", "N", "N", "N", "N", "N", "B", "B", "B", "B", "B", "B", "N", "N", "N", "N", "N", "N", "B", "B", "B", "B", "B", "B", "N", "N", "N", "N", "N", "N", "B", "B", "B", "B", "B", "B", "N", "N", "N", "N", "N", "N", "B", "B", "B", "B", "B", "B", "N", "N", "N", "N", "N", "N", "B", "B", "B", "B", "B", "B", "N", "N", "N", "N", "N", "N", "B", "B", "B", "B", "B", "B", "N", "N", "N", "N", "N", "N", "B", "B", "B", "B", "B", "B", "N", "N", "N", "N", "N", "N", "B", "B", "B", "B", "B", "B", "N", "N", "N", "N", "N", "N", "B", "B", "B", "B", "B", "B", "N", "N", "N", "N", "N", "N", "B", "B", "B", "B", "B", "B", "N", "N", "N", "N", "N", "Ti", "Ti", "N", "Ti", "Ti", "Ti", "N", "Ti", "Ga", "Ga", "Ti", "Ti", "Ti", "Ti", "Ti", "Ti", "Ga", "Ga", "Ti", "Ti", "Ti", "Ti", "Ti"], "cartesian_positions_angstrom": [[0.462, 6.827, -13.355], [-0.684, 4.235, -13.418], [-3.46, 5.37, -12.891], [-2.168, 8.047, -12.901], [-0.504, 4.117, -11.388], [0.649, 2.512, -11.357], [-1.418, 6.021, -11.366], [1.33, 5.163, -11.243], [-2.438, 3.29, -11.056], [-2.396, 8.31, -10.223], [0.005, 6.506, -9.95], [-0.028, 1.288, -9.937], [-2.56, 6.71, -9.868], [-1.281, 1.312, -9.076], [-3.85, 6.402, -9.066], [-1.262, 6.433, -8.995], [1.498, 3.795, -8.982], [-3.632, 3.777, -8.983], [-1.709, 3.819, -8.863], [1.278, 5.089, -8.179], [-1.29, 5.09, -8.16], [-3.819, 5.113, -8.142], [-1.276, 2.576, -8.114], [1.259, 2.58, -8.114], [-1.238, 7.65, -8.036], [0.001, 5.079, -7.24], [-5.097, 5.115, -7.23], [0.001, 2.577, -7.211], [-2.566, 5.121, -7.2], [-2.54, 7.67, -7.188], [0.004, 7.649, -7.155], [-0.0, 1.281, -6.332], [-2.555, 8.952, -6.324], [-0.0, 3.834, -6.322], [0.01, 6.359, -6.324], [-2.559, 6.387, -6.316], [-2.549, 3.836, -6.306], [1.28, 3.841, -5.404], [-1.274, 6.377, -5.408], [1.28, 6.376, -5.414], [-3.832, 6.387, -5.406], [-1.273, 3.836, -5.4], [-3.829, 3.84, -5.403], [-1.28, 2.547, -4.52], [-1.269, 5.11, -4.508], [-1.276, 7.661, -4.52], [1.281, 5.112, -4.512], [-3.833, 5.113, -4.508], [1.275, 2.555, -4.52], [0.0, 0.001, -3.606], [-0.002, 2.554, -3.611], [0.008, 5.112, -3.602], [-2.554, 2.555, -3.607], [-2.55, 5.109, -3.605], [-2.554, 7.665, -3.61], [0.0, 1.278, -2.71], [0.0, 3.832, -2.71], [0.0, 6.387, -2.71], [-2.555, 3.832, -2.71], [-2.555, 6.387, -2.71], [-2.555, 8.942, -2.71], [-1.278, 8.942, -1.807], [-3.832, 6.387, -1.807], [1.278, 3.832, -1.807], [-1.278, 1.278, -1.807], [-1.278, 3.832, -1.807], [-1.278, 6.387, -1.807], [-3.832, 5.11, -0.903], [-3.832, 7.665, -0.903], [1.278, 5.11, -0.903], [-1.278, 2.555, -0.903], [-1.278, 5.11, -0.903], [-1.278, 7.665, -0.903], [-2.555, 2.555, 0.0], [-2.555, 5.11, 0.0], [-2.555, 7.665, 0.0], [0.0, 0.0, 0.0], [0.0, 2.555, 0.0], [0.0, 5.11, 0.0], [-2.555, 3.832, 0.903], [-2.555, 6.387, 0.903], [-2.555, 8.942, 0.903], [0.0, 1.278, 0.903], [0.0, 3.832, 0.903], [0.0, 6.387, 0.903], [-1.278, 1.278, 1.807], [-1.278, 3.832, 1.807], [-1.278, 6.387, 1.807], [-3.832, 3.832, 1.807], [-3.832, 6.387, 1.807], [1.278, 3.832, 1.807], [-1.278, 2.555, 2.71], [-1.278, 5.11, 2.71], [-1.278, 7.665, 2.71], [-3.832, 5.11, 2.71], [-3.832, 7.665, 2.71], [1.278, 5.11, 2.71], [0.0, 0.002, 3.601], [0.001, 2.557, 3.604], [0.001, 5.112, 3.6], [-2.553, 2.556, 3.596], [-2.554, 5.11, 3.603], [-2.555, 7.667, 3.599], [-2.555, 6.391, 4.513], [-2.553, 3.828, 4.509], [-2.553, 8.944, 4.513], [0.002, 3.836, 4.511], [-0.004, 6.39, 4.508], [0.004, 1.278, 4.512], [-1.275, 6.382, 5.397], [-1.274, 8.947, 5.393], [-3.832, 6.397, 5.401], [1.278, 3.827, 5.401], [-1.274, 3.82, 5.395], [-1.278, 1.279, 5.394], [-1.277, 7.666, 6.298], [-3.837, 5.119, 6.309], [-1.277, 5.095, 6.307], [-1.276, 2.545, 6.318], [1.279, 5.111, 6.316], [-3.828, 7.668, 6.32], [-2.556, 5.116, 7.158], [-0.008, 7.649, 7.187], [-2.544, 7.674, 7.193], [0.008, 5.088, 7.19], [-0.007, 0.031, 7.195], [0.005, 2.549, 7.217], [-2.561, 3.817, 8.096], [-2.551, 6.41, 8.121], [0.006, 3.82, 8.122], [-2.544, 8.938, 8.116], [-0.014, 6.391, 8.119], [-0.0, 1.283, 8.136], [-3.828, 4.111, 8.825], [-1.285, 6.113, 8.833], [-1.25, 3.795, 9.022], [-3.848, 6.443, 9.079], [1.258, 3.828, 9.088], [-1.264, 1.267, 9.089], [-1.292, 5.168, 9.893], [-3.826, 5.05, 9.918], [1.284, 5.097, 9.915], [-1.328, 2.53, 9.974], [-3.793, 7.685, 10.015], [-2.453, 3.843, 10.983], [-2.614, 9.177, 11.176], [-1.275, 7.566, 11.355], [0.081, 5.895, 11.325], [-2.858, 6.41, 11.341], [-0.207, 2.633, 11.806], [-1.294, 1.535, 13.211], [-0.598, 7.586, 13.283], [-1.772, 4.82, 13.29], [-3.313, 8.204, 13.724], [-4.629, 5.577, 13.494], [0.49, 5.408, 14.701], [-0.749, 2.815, 14.831], [-2.311, 6.296, 15.402], [-3.535, 3.758, 15.488], [1.497, 3.472, 16.479], [0.217, 0.862, 16.446], [-1.083, 4.476, 17.008], [0.196, 6.98, 17.078], [-2.477, 6.678, 18.139], [-3.682, 4.167, 18.159], [-0.116, 2.478, 18.674], [1.197, 5.068, 18.726]]}, "structure_relaxed_in_r2scan": {"lattice_angstrom": [[2.555, 5.11, 0.0], [-5.11, 5.11, 0.0], [-0.565, 0.303, 33.216]], "species": ["Ga", "Ti", "Ga", "Ti", "N", "Ti", "Ti", "Ti", "Ti", "B", "N", "N", "N", "B", "B", "B", "B", "B", "B", "N", "N", "N", "N", "N", "N", "B", "B", "B", "B", "B", "B", "N", "N", "N", "N", "N", "N", "B", "B", "B", "B", "B", "B", "N", "N", "N", "N", "N", "N", "B", "B", "B", "B", "B", "B", "N", "N", "N", "N", "N", "N", "B", "B", "B", "B", "B", "B", "N", "N", "N", "N", "N", "N", "B", "B", "B", "B", "B", "B", "N", "N", "N", "N", "N", "N", "B", "B", "B", "B", "B", "B", "N", "N", "N", "N", "N", "N", "B", "B", "B", "B", "B", "B", "N", "N", "N", "N", "N", "N", "B", "B", "B", "B", "B", "B", "N", "N", "N", "N", "N", "N", "B", "B", "B", "B", "B", "B", "N", "N", "N", "N", "N", "N", "B", "B", "B", "B", "B", "B", "N", "N", "N", "N", "N", "Ti", "Ti", "N", "Ti", "Ti", "Ti", "N", "Ti", "Ga", "Ga", "Ti", "Ti", "Ti", "Ti", "Ti", "Ti", "Ga", "Ga", "Ti", "Ti", "Ti", "Ti", "Ti"], "cartesian_positions_angstrom": [[0.478, 6.882, -13.356], [-0.76, 4.321, -13.442], [-3.426, 5.408, -12.916], [-2.122, 8.088, -12.8], [-0.522, 4.227, -11.478], [0.554, 2.597, -11.407], [-1.406, 6.071, -11.33], [1.368, 5.186, -11.245], [-2.452, 3.365, -10.957], [-2.385, 8.299, -10.257], [-0.0, 6.509, -9.935], [-0.036, 1.297, -9.963], [-2.554, 6.669, -9.86], [-1.279, 1.327, -9.082], [-3.867, 6.409, -9.085], [-1.267, 6.442, -8.99], [1.527, 3.786, -9.018], [-3.811, 3.785, -8.987], [-1.592, 3.823, -8.929], [1.291, 5.094, -8.18], [-1.293, 5.103, -8.156], [-3.831, 5.11, -8.158], [-1.285, 2.582, -8.108], [1.263, 2.568, -8.121], [-1.257, 7.663, -8.042], [0.007, 5.087, -7.259], [-5.104, 5.119, -7.246], [-0.002, 2.584, -7.229], [-2.574, 5.12, -7.224], [-2.555, 7.659, -7.197], [0.001, 7.655, -7.179], [-0.002, 1.283, -6.332], [-2.556, 8.951, -6.318], [-0.001, 3.844, -6.322], [0.013, 6.368, -6.32], [-2.563, 6.382, -6.309], [-2.555, 3.84, -6.306], [1.277, 3.838, -5.42], [-1.274, 6.378, -5.419], [1.284, 6.382, -5.42], [-3.84, 6.389, -5.418], [-1.277, 3.842, -5.416], [-3.834, 3.836, -5.414], [-1.277, 2.558, -4.517], [-1.277, 5.112, -4.51], [-1.275, 7.661, -4.518], [1.28, 5.11, -4.512], [-3.838, 5.112, -4.513], [1.277, 2.558, -4.514], [-0.001, -0.0, -3.611], [-0.0, 2.555, -3.615], [0.001, 5.11, -3.612], [-2.554, 2.554, -3.615], [-2.558, 5.11, -3.612], [-2.553, 7.664, -3.615], [0.0, 1.278, -2.71], [0.0, 3.832, -2.71], [0.0, 6.387, -2.71], [-2.555, 3.832, -2.71], [-2.555, 6.387, -2.71], [-2.555, 8.942, -2.71], [-1.278, 8.942, -1.807], [-3.832, 6.387, -1.807], [1.278, 3.832, -1.807], [-1.278, 1.278, -1.807], [-1.278, 3.832, -1.807], [-1.278, 6.387, -1.807], [-3.832, 5.11, -0.903], [-3.832, 7.665, -0.903], [1.278, 5.11, -0.903], [-1.278, 2.555, -0.903], [-1.278, 5.11, -0.903], [-1.278, 7.665, -0.903], [-2.555, 2.555, 0.0], [-2.555, 5.11, 0.0], [-2.555, 7.665, 0.0], [0.0, 0.0, 0.0], [0.0, 2.555, 0.0], [0.0, 5.11, 0.0], [-2.555, 3.832, 0.903], [-2.555, 6.387, 0.903], [-2.555, 8.942, 0.903], [0.0, 1.278, 0.903], [0.0, 3.832, 0.903], [0.0, 6.387, 0.903], [-1.278, 1.278, 1.807], [-1.278, 3.832, 1.807], [-1.278, 6.387, 1.807], [-3.832, 3.832, 1.807], [-3.832, 6.387, 1.807], [1.278, 3.832, 1.807], [-1.278, 2.555, 2.71], [-1.278, 5.11, 2.71], [-1.278, 7.665, 2.71], [-3.832, 5.11, 2.71], [-3.832, 7.665, 2.71], [1.278, 5.11, 2.71], [-0.0, 0.001, 3.61], [0.0, 2.556, 3.612], [0.0, 5.116, 3.61], [-2.555, 2.553, 3.61], [-2.555, 5.111, 3.61], [-2.555, 7.663, 3.61], [-2.559, 6.387, 4.516], [-2.554, 3.831, 4.513], [-2.556, 8.943, 4.513], [0.002, 3.837, 4.513], [0.004, 6.388, 4.52], [-0.001, 1.277, 4.515], [-1.278, 6.385, 5.41], [-1.28, 8.943, 5.408], [-3.836, 6.395, 5.417], [1.278, 3.834, 5.416], [-1.276, 3.832, 5.413], [-1.275, 1.282, 5.422], [-1.28, 7.664, 6.307], [-3.837, 5.115, 6.317], [-1.273, 5.106, 6.321], [-1.282, 2.558, 6.322], [1.28, 5.112, 6.326], [-3.827, 7.67, 6.321], [-2.56, 5.112, 7.193], [-0.012, 7.656, 7.215], [-2.548, 7.674, 7.219], [0.016, 5.087, 7.224], [-0.007, 0.025, 7.234], [0.005, 2.546, 7.233], [-2.563, 3.822, 8.109], [-2.552, 6.408, 8.127], [0.009, 3.808, 8.128], [-2.553, 8.938, 8.126], [-0.006, 6.394, 8.124], [0.004, 1.292, 8.15], [-3.844, 4.068, 8.891], [-1.283, 6.136, 8.859], [-1.238, 3.807, 9.03], [-3.847, 6.425, 9.109], [1.255, 3.829, 9.113], [-1.257, 1.267, 9.114], [-1.283, 5.141, 9.87], [-3.836, 5.068, 9.939], [1.274, 5.103, 9.943], [-1.324, 2.544, 9.971], [-3.788, 7.671, 10.015], [-2.474, 3.811, 10.935], [-2.64, 9.158, 11.21], [-1.312, 7.542, 11.425], [0.008, 5.833, 11.312], [-2.92, 6.407, 11.421], [-0.197, 2.634, 11.854], [-1.261, 1.459, 13.2], [-0.59, 7.545, 13.274], [-1.759, 4.747, 13.251], [-3.303, 8.188, 13.74], [-4.568, 5.553, 13.608], [0.488, 5.312, 14.61], [-0.741, 2.752, 14.858], [-2.288, 6.226, 15.398], [-3.534, 3.664, 15.523], [1.485, 3.406, 16.457], [0.256, 0.778, 16.453], [-1.045, 4.421, 17.025], [0.281, 6.883, 17.097], [-2.394, 6.646, 18.174], [-3.629, 4.1, 18.144], [-0.076, 2.391, 18.678], [1.306, 4.973, 18.785]]}}], "notes_on_the_results": {"notes": ["in cell 1 one or more of the contact's atoms have at least four N neighbours, as in their nitride, which the mixed layer's thickness can miss; the barrier is that of this reacted interface", "in cell 1 the two interfaces together hold much more N than the semiconductor's formula gives, as the search could add and remove atoms; a real contact with less N to draw on could have another barrier", "in its cell the two crystals have mixed, so the interface isn't abrupt: the barrier there is that of the mixed layer found, and not of the contact's own crystal and face, and the interface energy includes the heat of that reaction, as far as this thin cell and short search let it go", "the search could add or remove atoms at the chemical potentials given, as if from a reservoir, and the interface energy includes what that gained; had the two crystals been their only source, with pure elements left over, the same cells would give 2.69 J/m², or less if those elements reacted in turn"]}, "run_times": ["structure search with the learned potential PET-MAD, 3 runs (167 to 200 atoms): 968 to 1,382 s each on 16 vCPUs (AMD EPYC).", "r²SCAN relaxation in our DFT code (167 atoms): 329 s on 16 vCPUs (AMD EPYC).", "r²SCAN single point in our DFT code (167 atoms): 850 s on 16 vCPUs (Intel Xeon)."]}